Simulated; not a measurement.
{"formula": "TbScO3", "space_group": "Pnma", "property": "the gap in a hybrid made for molecules, with unscreened exchange at long range", "method": {"name": "a long-range corrected hybrid, starting from the crystal as relaxed in r²SCAN", "program": "dft", "settings": {"hybrid": "LC-wPBE"}, "run_in": "LC-ωPBE", "as_run": ["The DFT code calculated the crystal as relaxed in r²SCAN, with no atom moved, in LC-ωPBE, which has no exact exchange at short range and 100% at long range, on PBE."], "in_general": "CAM-B3LYP (Yanai et al., 2004) and LC-ωPBE (Vydrov and Scuseria, 2006) lack a crystal's screening. Spin–orbit coupling and zero-point motion are left out. Allowing for those, in our tests CAM-B3LYP's gaps were 1 to 3 eV too wide in semiconductors and main-group oxides, and LC-ωPBE's 4 to 5, reaching 5 and 7 with partly filled d shells. CAM-B3LYP was within about 1 eV in alkali halides and alkaline-earth fluorides. The DFT code gives the levels and the moments. Our own scripts find the band edges, taking levels between the k-mesh's points from a like hybrid of shorter range.", "caveats": ["The 4f electrons of Tb are held in the core, so these bands lack their levels, some of which may really lie inside a gap.", "Our PAW files hold the 4f electrons of Tb in the core, as those of a trivalent ion, so its 4f moments and levels are left out unless a method treats that shell by name."]}, "notes": ["The DFT code calculated the crystal as relaxed in r²SCAN, with no atom moved, in LC-ωPBE, which has no exact exchange at short range and 100% at long range, on PBE.", "The 4f electrons of Tb are held in the core, so these bands lack their levels, some of which may really lie inside a gap."], "structure": {"cell": {"a": 5.726, "b": 7.915, "c": 5.434}, "sites": [["Tb", "4c", 0.063, 0.25, 0.4802], ["Sc", "4a", 0, 0, 0], ["O", "4c", 0.4464, 0.25, 0.627], ["O", "8d", 0.1945, 0.5664, 0.6919]], "relaxed_in": "r²SCAN", "starting_structure": "a measured one from the Crystallography Open Database"}, "values": {"band_gap_by_LC-ωPBE_in_eV": 11.94}, "notes_on_the_results": {"notes": ["Band gap (LC-ωPBE): 11.94 eV, direct, at Γ. r²SCAN's own gap is 5.07 eV, and direct."]}, "run_times": {"this_calculation": ["LC-ωPBE single point (20 atoms, 24 k-points): 44 s on 16 vCPUs (AMD EPYC).", "The DFT code, double-range-separated hybrid single point with band energies (20 atoms, 24 k-points, bands at 4 k-points): 2.1 min on 16 vCPUs (AMD EPYC).", "Together these used 45 vCPU-minutes."]}}